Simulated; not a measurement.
{"subject": "A step of wet etching: the Ge–Ge bond of GeH₂(OH)–GeH₃, attacked in water by F⁻, with 3 further water molecules", "context": "The cluster is a free molecule that stands for one site of germanium, with no lattice to hold it. The etchant is met in ammonium fluoride and buffered HF. Clusters and etchants are crossed systematically, so this needn't be a workable etch, and one step's rate isn't a film's etch rate.", "cluster_smiles": "[OH][GeH2:1][GeH3:2]", "etchant_smiles": "[F-:3]", "numbered_atoms": "1 is the centre, 2 leaves it, and 3 or an atom like it attacks. Protons on N, O, S and halogens are free to move, so the names are of the starting forms.", "total_charge": -1, "method": {"search": "A learned potential (OrbMol-v2), with a correction for the solvent that we fitted to DFT, searched at random for the complexes, intermediates and saddles, with protons passing directly or by way of the other molecules. It kept only paths on which the named etchant breaks the named bond, though a water may bind the centre too, and which leave the cluster's other bonds whole. So an attack by another of the molecules, on another bond or on a capping group may be faster. Most of that search ran on a quicker network that we taught to copy the potential, which then refined the lowest. All structures are closed shells, so no path by way of radicals, or of the solid's own electrons and holes, was searched.", "structures_and_vibrations": "B3LYP-D4 in PySCF, in a C-PCM continuum of water with SMD's radii (but at least 2 Å for metals), then converged the lowest candidates, followed each saddle downhill to both its ends by relaxations in short steps, and gave the vibrations, by differences of its forces. Its basis is def2-SVP on H to F, and def2-TZVP on heavier atoms without the main groups' f functions, with diffuse functions on N, chalcogens and halogens. Every structure, vibration and energy here is from DFT or beyond. ", "energies": "Final energies are single points by PySCF, in the def2-TZVPD basis with density fitting, in SMD's continuum of water at 25 °C, with SMD18's radii for Br and I and at least 2 Å for each metal. Elements past Kr have def2's scalar-relativistic core potentials, and there is no other relativity, no spin–orbit coupling and no counterpoise correction. The second continuum is C-PCM, with 1.2 times the van der Waals radii (1.32 Å for H, and at least 2.4 Å for metals) and no surface tensions. The values in a vacuum are on the same structures. There most ions with two or more negative charges don't bind their last electrons, which only the basis holds in. CCSD(T) is a composite estimate of its basis limit in a vacuum, with ωB97M-V's solvation energy added: Hartree–Fock in quadruple zeta, MP2's correlation extrapolated from triple and quadruple zeta (both by PySCF), and Psi4's DLPNO-CCSD(T) less its local MP2 in triple zeta, with its normal cut-offs, but for a tight one on pairs and looser ones on triples. The bases are jun-cc-pV(n+d)Z for H, B to F and Al to Cl, cc-pwCVnZ for the d block, and aug-cc-pwCVnZ less its highest diffuse shell for the heavier p block, with core potentials from Cu on. The d block's outer cores and the heavier p block's d shells are correlated, and other cores are frozen. On 14 small reactions of ours, the local approximation was 0.014 eV (0.6% of their mean size) from canonical CCSD(T) on average, and at most 0.04 eV (3%), and bound every complex a little too weakly.", "charges_and_bond_orders": "Charges, Wiberg's bond orders (both in intrinsic atomic orbitals) and frontier levels are ωB97M-V's in SMD. Atoms are numbered by their lines in that point's own structure, and angles are in degrees.", "free_energies": "A free energy adds to each method's energy the zero-point and thermal terms of a rigid rotor and harmonic oscillator, with Grimme's free-rotor entropy for soft modes, at 1 mol/L. Each state is the lowest arrangement that was found for it, with no symmetry number or entropy of conformers, so values are for one bond. Changes of conformer and of hydrogen bonds, the moves of protons away from an intermediate's centre or within the reactants' and products' complexes, and a metal's uptake of water are all taken to be fast.", "barriers_and_rates": "The barrier is the largest rise in free energy along the path, from the separate reactants, their complex, or any intermediate that is reached before that rise's top. B3LYP-D4, with estimated thermal terms, judges which minima off the path are so reached. But where such a minimum seemed deep enough to raise the barrier, and its way in lay within about 30 kJ/mol of that top, ωB97M-V at 25 °C settles it for all methods. Every method's barrier is along the path that is lowest by ωB97M-V, which needn't be its own lowest. Rates are Eyring's, with no tunnelling or recrossing. The continuum is that of pure water at 25 °C at every temperature, which is a rough stand-in for a hot or concentrated bath, and its own entropy is counted in the energy. Bringing molecules together costs a gas's entropy here, so a barrier from the separate reactants probably grows too fast with temperature, by roughly 15 kJ/mol in 100 K, and these rates give no reliable activation energy."}, "known_errors": "These calculations missed their check against measurements, in every method. On 31 measured rates of molecules in water, ωB97M-V's barriers are 13 kJ/mol (17%) off on average, which is over a hundredfold in rate. It orders 49 of 53 clearly different pairs of molecules' rates rightly, but its differences are about as far off as the measured ones are large. Against 19 etch rates of Si, Ge and their compounds, each taken as one site's barrier, it's 27 kJ/mol (30%) off, and orders only 16 of 21 clear pairs rightly, so it doesn't predict selectivities. Its 22 activation energies are 30 kJ/mol (51%) too low on average. No molecule tested an oxidation, fluoride's attack on Si, or any bond of Si or Ge but Si–O, and nothing tested HfO₂, ZrO₂, a low-k film or any III–V compound but AlN. For bonds of Ge, ωB97M-V rightly makes SiGe slower than Si in TMAH, but with a barrier 40 kJ/mol (46%) too high. That of Ge in H₂O₂ is 57 (83%) too high, which wrongly makes it slower than Si there, though it really etches far faster. In our own tests, three new searches in place of the one, with an earlier and less thorough way of following them up, moved 102 barriers by 4 kJ/mol (6%) on average, 13 of them by over 10, and by at most 26. Converging and vibrating the structures again in a triple-zeta basis on every atom moved 21 smaller cases' barriers by 1.2 kJ/mol (1.4%) on average, and by at most 4. The forces leave out the grid's response. Adding it, on a finer grid, moved 34 structures' free energies by 0.3 kJ/mol on average (0.4% of a typical barrier), and by at most 3.", "separate_reactants": {"about": "The zero of every level is the cluster alone at 1 mol/L, and the etchant together with its waters at 1 mol/L, each in the continuum.", "cluster": {"centre": "Ge2", "centre's_charge": 0.71, "centre's_neighbours": [{"atoms": "Ge2–Ge3", "group": "GeH₃, which leaves", "length_ang": 2.438, "bond_order": 0.96, "charge": 0.25}, {"atoms": "Ge2–O1", "group": "OH", "length_ang": 1.837, "bond_order": 0.73, "charge": -0.9, "hydrogen_bonds_accepted": 0, "angle_from_the_leaving_atom": 110}, {"atoms": "Ge2–H5", "group": "H", "length_ang": 1.545, "bond_order": 0.93, "charge": -0.11, "angle_from_the_leaving_atom": 113}, {"atoms": "Ge2–H6", "group": "H", "length_ang": 1.539, "bond_order": 0.95, "charge": -0.1, "angle_from_the_leaving_atom": 114}], "highest_filled_eV": -9.608, "lowest_empty_eV": 1.107}, "etchant_with_its_waters": {"molecules": "F⁻ + 3 H₂O", "highest_filled_eV": -11.043, "imaginary_modes_counted_as_real_per_cm": ["44i"]}}, "mechanism": "associative: the centre takes a new group, and the bond breaks afterwards", "lowest_path_found": [{"point": "the reactants' complex", "molecules": "Ge₂H₆O + F⁻ + 3 H₂O", "free_energy_at_25_C_kJ_per_mol": {"ωB97M-V": 30.1, "PBE0-D3(BJ)": 27.1, "r²SCAN-D4": 24.5, "LC-ωPBE-D3(BJ)": 32.2, "ωB97M-V in C-PCM": 33.0}, "energy_without_thermal_terms_by_ωB97M-V_kJ_per_mol": -39.2, "centre": "Ge2", "centre's_charge": 0.69, "centre's_neighbours": [{"atoms": "Ge2–Ge3", "group": "GeH₃, which leaves", "length_ang": 2.439, "bond_order": 0.96, "charge": 0.24}, {"atoms": "Ge2–O1", "group": "OH", "length_ang": 1.828, "bond_order": 0.74, "charge": -0.88, "hydrogen_bonds_accepted": 1, "angle_from_the_leaving_atom": 109}, {"atoms": "Ge2–H9", "group": "H", "length_ang": 1.541, "bond_order": 0.95, "charge": -0.1, "angle_from_the_leaving_atom": 113}, {"atoms": "Ge2–H10", "group": "H", "length_ang": 1.543, "bond_order": 0.94, "charge": -0.1, "angle_from_the_leaving_atom": 113}]}, {"point": "held point 1", "what": "No lower saddle was found for this part, in which Ge2–F4 forms. In its place this is the structure relaxed with Ge2–F4 held apart, from which DFT falls to the bonded side when it's let go.", "force_left_on_that_bond_eV_per_ang": 0.1, "free_energy_at_25_C_kJ_per_mol": {"ωB97M-V": 99.6, "PBE0-D3(BJ)": 101.6, "r²SCAN-D4": 101.1, "LC-ωPBE-D3(BJ)": 101.7, "ωB97M-V in C-PCM": 91.4}, "energy_without_thermal_terms_by_ωB97M-V_kJ_per_mol": 31.3, "centre": "Ge2", "centre's_charge": 0.68, "centre's_neighbours": [{"atoms": "Ge2–Ge3", "group": "GeH₃, which leaves", "length_ang": 2.436, "bond_order": 0.96, "charge": 0.25}, {"atoms": "Ge2–O1", "group": "OH", "length_ang": 1.843, "bond_order": 0.71, "charge": -0.87, "hydrogen_bonds_accepted": 1, "angle_from_the_leaving_atom": 108}, {"atoms": "Ge2–F4", "group": "F", "length_ang": 3.367, "bond_order": 0.04, "charge": -0.96, "hydrogen_bonds_accepted": 0, "angle_from_the_leaving_atom": 71}, {"atoms": "Ge2–H9", "group": "H", "length_ang": 1.543, "bond_order": 0.94, "charge": -0.1, "angle_from_the_leaving_atom": 114}, {"atoms": "Ge2–H10", "group": "H", "length_ang": 1.538, "bond_order": 0.95, "charge": -0.09, "angle_from_the_leaving_atom": 115}]}, {"point": "intermediate 1", "what": "an adduct", "molecules": "Ge₂H₆OF⁻ + 3 H₂O", "free_energy_at_25_C_kJ_per_mol": {"ωB97M-V": 48.0, "PBE0-D3(BJ)": 52.7, "r²SCAN-D4": 45.1, "LC-ωPBE-D3(BJ)": 55.2, "ωB97M-V in C-PCM": 38.3}, "energy_without_thermal_terms_by_ωB97M-V_kJ_per_mol": -21.9, "centre": "Ge2", "centre's_charge": 0.71, "centre's_neighbours": [{"atoms": "Ge2–Ge3", "group": "GeH₃, which leaves", "length_ang": 2.435, "bond_order": 0.96, "charge": 0.23}, {"atoms": "Ge2–O1", "group": "OH", "length_ang": 1.968, "bond_order": 0.52, "charge": -0.91, "hydrogen_bonds_accepted": 1, "angle_from_the_leaving_atom": 97}, {"atoms": "Ge2–F4", "group": "F", "length_ang": 2.134, "bond_order": 0.27, "charge": -0.72, "hydrogen_bonds_accepted": 1, "angle_from_the_leaving_atom": 85}, {"atoms": "Ge2–H9", "group": "H", "length_ang": 1.541, "bond_order": 0.93, "charge": -0.12, "angle_from_the_leaving_atom": 118}, {"atoms": "Ge2–H10", "group": "H", "length_ang": 1.535, "bond_order": 0.93, "charge": -0.12, "angle_from_the_leaving_atom": 123}]}, {"point": "saddle 1", "what": "Between the two ends of its descents, Ge2–Ge3 breaks.", "unstable_mode_per_cm": "58i", "that_mode_mostly_changes": ["Ge2–Ge3"], "free_energy_at_25_C_kJ_per_mol": {"ωB97M-V": 112.5, "PBE0-D3(BJ)": 116.7, "r²SCAN-D4": 109.5, "LC-ωPBE-D3(BJ)": 136.3, "ωB97M-V in C-PCM": 102.2}, "energy_without_thermal_terms_by_ωB97M-V_kJ_per_mol": 47.6, "centre": "Ge2", "centre's_charge": 1.24, "centre's_neighbours": [{"atoms": "Ge2–Ge3", "group": "GeH₃, which leaves", "length_ang": 3.861, "bond_order": 0.03, "charge": -0.41}, {"atoms": "Ge2–O1", "group": "OH", "length_ang": 1.79, "bond_order": 0.78, "charge": -0.86, "hydrogen_bonds_accepted": 1, "angle_from_the_leaving_atom": 81}, {"atoms": "Ge2–F4", "group": "F", "length_ang": 1.8, "bond_order": 0.59, "charge": -0.61, "hydrogen_bonds_accepted": 0, "angle_from_the_leaving_atom": 178}, {"atoms": "Ge2–H9", "group": "H", "length_ang": 1.526, "bond_order": 0.91, "charge": -0.1, "angle_from_the_leaving_atom": 73}, {"atoms": "Ge2–H10", "group": "H", "length_ang": 1.526, "bond_order": 0.91, "charge": -0.1, "angle_from_the_leaving_atom": 75}]}, {"point": "intermediate 2", "what": "an intermediate with the bond broken and a new group on the centre", "molecules": "GeH₃OF + GeH₃⁻ + 3 H₂O", "free_energy_at_25_C_kJ_per_mol": {"ωB97M-V": 107.3, "PBE0-D3(BJ)": 110.5, "r²SCAN-D4": 104.4, "LC-ωPBE-D3(BJ)": 130.7, "ωB97M-V in C-PCM": 100.0}, "energy_without_thermal_terms_by_ωB97M-V_kJ_per_mol": 48.5, "centre": "Ge2", "centre's_charge": 1.23, "centre's_neighbours": [{"atoms": "Ge2–Ge3", "group": "GeH₃, which leaves", "length_ang": 4.235, "bond_order": 0, "charge": -0.37}, {"atoms": "Ge2–O1", "group": "OH", "length_ang": 1.782, "bond_order": 0.82, "charge": -0.85, "hydrogen_bonds_accepted": 1, "angle_from_the_leaving_atom": 48}, {"atoms": "Ge2–F4", "group": "F", "length_ang": 1.813, "bond_order": 0.56, "charge": -0.58, "hydrogen_bonds_accepted": 1, "angle_from_the_leaving_atom": 90}, {"atoms": "Ge2–H9", "group": "H", "length_ang": 1.523, "bond_order": 0.93, "charge": -0.08, "angle_from_the_leaving_atom": 155}, {"atoms": "Ge2–H10", "group": "H", "length_ang": 1.526, "bond_order": 0.91, "charge": -0.09, "angle_from_the_leaving_atom": 72}]}, {"point": "held point 2", "what": "No lower saddle was found for this part, in which Ge2–O7 forms. In its place this is the structure relaxed with Ge2–O7 held apart, from which DFT falls to the bonded side when it's let go.", "force_left_on_that_bond_eV_per_ang": 0.03, "free_energy_at_25_C_kJ_per_mol": {"ωB97M-V": 109.3, "PBE0-D3(BJ)": 113.8, "r²SCAN-D4": 106.8, "LC-ωPBE-D3(BJ)": 131.6, "ωB97M-V in C-PCM": 101.0}, "energy_without_thermal_terms_by_ωB97M-V_kJ_per_mol": 49.1, "note": "By ωB97M-V, with the thermal terms, it lies under a neighbouring minimum, and so is no barrier from that side.", "centre": "Ge2", "centre's_charge": 1.23, "centre's_neighbours": [{"atoms": "Ge2–Ge3", "group": "GeH₃, which leaves", "length_ang": 4.233, "bond_order": 0, "charge": -0.39}, {"atoms": "Ge2–O1", "group": "OH", "length_ang": 1.789, "bond_order": 0.79, "charge": -0.85, "hydrogen_bonds_accepted": 1, "angle_from_the_leaving_atom": 48}, {"atoms": "Ge2–F4", "group": "F", "length_ang": 1.801, "bond_order": 0.58, "charge": -0.61, "hydrogen_bonds_accepted": 0, "angle_from_the_leaving_atom": 116}, {"atoms": "Ge2–O7", "group": "OH₂", "length_ang": 3.459, "bond_order": 0, "charge": -0.83, "hydrogen_bonds_accepted": 0, "angle_from_the_leaving_atom": 59}, {"atoms": "Ge2–H9", "group": "H", "length_ang": 1.525, "bond_order": 0.92, "charge": -0.09, "angle_from_the_leaving_atom": 136}, {"atoms": "Ge2–H10", "group": "H", "length_ang": 1.525, "bond_order": 0.91, "charge": -0.1, "angle_from_the_leaving_atom": 65}], "other_imaginary_modes_counted_as_real_per_cm": ["76i"]}, {"point": "intermediate 3", "what": "an intermediate with the bond broken and a new group on the centre", "molecules": "GeH₅O₂F + GeH₃⁻ + 2 H₂O", "free_energy_at_25_C_kJ_per_mol": {"ωB97M-V": 110.8, "PBE0-D3(BJ)": 116.3, "r²SCAN-D4": 107.9, "LC-ωPBE-D3(BJ)": 135.4, "ωB97M-V in C-PCM": 94.8}, "energy_without_thermal_terms_by_ωB97M-V_kJ_per_mol": 44.5, "centre": "Ge2", "centre's_charge": 1.2, "centre's_neighbours": [{"atoms": "Ge2–Ge3", "group": "GeH₃, which leaves", "length_ang": 4.248, "bond_order": 0, "charge": -0.4}, {"atoms": "Ge2–O1", "group": "OH", "length_ang": 1.805, "bond_order": 0.75, "charge": -0.85, "hydrogen_bonds_accepted": 1, "angle_from_the_leaving_atom": 49}, {"atoms": "Ge2–F4", "group": "F", "length_ang": 1.849, "bond_order": 0.51, "charge": -0.65, "hydrogen_bonds_accepted": 0, "angle_from_the_leaving_atom": 125}, {"atoms": "Ge2–O6", "group": "OH₂", "length_ang": 2.375, "bond_order": 0.22, "charge": -0.75, "hydrogen_bonds_accepted": 0, "angle_from_the_leaving_atom": 59}, {"atoms": "Ge2–H9", "group": "H", "length_ang": 1.523, "bond_order": 0.91, "charge": -0.11, "angle_from_the_leaving_atom": 72}, {"atoms": "Ge2–H10", "group": "H", "length_ang": 1.522, "bond_order": 0.91, "charge": -0.11, "angle_from_the_leaving_atom": 133}]}, {"point": "saddle 2", "what": "Between the two ends of its descents, H16 moves from O6 to Ge3.", "unstable_mode_per_cm": "1383i", "that_mode_mostly_changes": ["O6–H16", "Ge3–H16"], "free_energy_at_25_C_kJ_per_mol": {"ωB97M-V": 126.7, "PBE0-D3(BJ)": 127.7, "r²SCAN-D4": 110.2, "LC-ωPBE-D3(BJ)": 141.2, "ωB97M-V in C-PCM": 106.1}, "energy_without_thermal_terms_by_ωB97M-V_kJ_per_mol": 74.4, "centre": "Ge2", "centre's_charge": 1.19, "centre's_neighbours": [{"atoms": "Ge2–Ge3", "group": "GeH₃, which leaves", "length_ang": 4.334, "bond_order": 0, "charge": -0.1}, {"atoms": "Ge2–O1", "group": "OH", "length_ang": 1.839, "bond_order": 0.68, "charge": -0.85, "hydrogen_bonds_accepted": 1, "angle_from_the_leaving_atom": 64}, {"atoms": "Ge2–F4", "group": "F", "length_ang": 1.947, "bond_order": 0.41, "charge": -0.71, "hydrogen_bonds_accepted": 0, "angle_from_the_leaving_atom": 136}, {"atoms": "Ge2–O6", "group": "OH₂", "length_ang": 1.991, "bond_order": 0.47, "charge": -0.81, "hydrogen_bonds_accepted": 0, "angle_from_the_leaving_atom": 40}, {"atoms": "Ge2–H9", "group": "H", "length_ang": 1.533, "bond_order": 0.89, "charge": -0.14, "angle_from_the_leaving_atom": 131}, {"atoms": "Ge2–H10", "group": "H", "length_ang": 1.531, "bond_order": 0.89, "charge": -0.14, "angle_from_the_leaving_atom": 76}], "other_changing_bonds": [{"atoms": "Ge3–H16", "length_ang": 1.827, "bond_order": 0.57}, {"atoms": "O6–H16", "length_ang": 1.274, "bond_order": 0.36}]}, {"point": "the products' complex", "molecules": "GeH₄O₂F⁻ + GeH₄ + 2 H₂O", "free_energy_at_25_C_kJ_per_mol": {"ωB97M-V": 37.8, "PBE0-D3(BJ)": 53.7, "r²SCAN-D4": 37.7, "LC-ωPBE-D3(BJ)": 47.1, "ωB97M-V in C-PCM": 26.5}, "energy_without_thermal_terms_by_ωB97M-V_kJ_per_mol": -21.3, "centre": "Ge2", "centre's_charge": 1.19, "centre's_neighbours": [{"atoms": "Ge2–Ge3", "group": "GeH₄, which leaves", "length_ang": 4.762, "bond_order": 0, "charge": 0.39}, {"atoms": "Ge2–O1", "group": "OH", "length_ang": 1.842, "bond_order": 0.67, "charge": -0.86, "hydrogen_bonds_accepted": 1}, {"atoms": "Ge2–F4", "group": "F", "length_ang": 1.985, "bond_order": 0.37, "charge": -0.73, "hydrogen_bonds_accepted": 0}, {"atoms": "Ge2–O6", "group": "OH", "length_ang": 1.931, "bond_order": 0.55, "charge": -0.89, "hydrogen_bonds_accepted": 1}, {"atoms": "Ge2–H9", "group": "H", "length_ang": 1.536, "bond_order": 0.89, "charge": -0.15}, {"atoms": "Ge2–H10", "group": "H", "length_ang": 1.538, "bond_order": 0.89, "charge": -0.15}]}], "barrier": {"at_25_C_kJ_per_mol": {"ωB97M-V": 126.7, "PBE0-D3(BJ)": 127.7, "r²SCAN-D4": 110.2, "LC-ωPBE-D3(BJ)": 141.2, "ωB97M-V in C-PCM": 106.1}, "range_over_the_methods_kJ_per_mol": 35.1, "that_range_as_percent_of_ωB97M-V's_barrier": 28, "by_ωB97M-V_it_runs": "from the separate reactants to saddle 2", "its_parts_by_ωB97M-V_kJ_per_mol": {"energy_in_a_vacuum": -10.6, "the_continuum": 85.0, "zero_point_energy": -3.1, "thermal_enthalpy": -3.2, "minus_T_times_entropy": 58.6}, "the_same_rise_by_the_structures'_B3LYP-D4_kJ_per_mol": 138.9}, "rates": [{"celsius": 25, "barrier_by_ωB97M-V_kJ_per_mol": 126.7, "log10_of_the_rate_per_second_with_1_mol_per_L_of_etchant": {"ωB97M-V": -9.4, "PBE0-D3(BJ)": -9.6, "r²SCAN-D4": -6.5, "LC-ωPBE-D3(BJ)": -11.9, "ωB97M-V in C-PCM": -5.8}, "log10_of_the_dilute_rate_constant_from_the_separate_reactants_by_ωB97M-V_L_per_mol_s": -9.4}, {"celsius": 80, "barrier_by_ωB97M-V_kJ_per_mol": 137.3, "log10_of_the_rate_per_second_with_1_mol_per_L_of_etchant": {"ωB97M-V": -7.4, "PBE0-D3(BJ)": -7.6, "r²SCAN-D4": -5.0, "LC-ωPBE-D3(BJ)": -9.6, "ωB97M-V in C-PCM": -4.4}}], "another_path": {"mechanism": "associative: the centre takes a new group, and the bond breaks afterwards", "points": ["the reactants' complex", "held point 1", "intermediate 1", "saddle 1", "intermediate 2", {"point": "saddle 3", "what": "Between the two ends of its descents, H8 moves from O1 to Ge3.", "unstable_mode_per_cm": "1365i", "that_mode_mostly_changes": ["O1–H8", "Ge3–H8"], "free_energy_at_25_C_kJ_per_mol": {"ωB97M-V": 127.3, "PBE0-D3(BJ)": 123.1, "r²SCAN-D4": 109.2, "LC-ωPBE-D3(BJ)": 139.6, "ωB97M-V in C-PCM": 111.8}, "energy_without_thermal_terms_by_ωB97M-V_kJ_per_mol": 83.6, "centre": "Ge2", "centre's_charge": 1.21, "centre's_neighbours": [{"atoms": "Ge2–Ge3", "group": "GeH₄, which leaves", "length_ang": 4.159, "bond_order": 0, "charge": -0.09}, {"atoms": "Ge2–O1", "group": "O", "length_ang": 1.761, "bond_order": 0.88, "charge": -0.9, "hydrogen_bonds_accepted": 3, "angle_from_the_leaving_atom": 42}, {"atoms": "Ge2–F4", "group": "F", "length_ang": 1.812, "bond_order": 0.57, "charge": -0.62, "hydrogen_bonds_accepted": 0, "angle_from_the_leaving_atom": 103}, {"atoms": "Ge2–H9", "group": "H", "length_ang": 1.532, "bond_order": 0.91, "charge": -0.11, "angle_from_the_leaving_atom": 148}, {"atoms": "Ge2–H10", "group": "H", "length_ang": 1.533, "bond_order": 0.9, "charge": -0.12, "angle_from_the_leaving_atom": 73}], "other_changing_bonds": [{"atoms": "O1–H8", "length_ang": 1.284, "bond_order": 0.35}, {"atoms": "Ge3–H8", "length_ang": 1.81, "bond_order": 0.59}]}, "the products' complex"], "barrier_at_25_C_kJ_per_mol": {"ωB97M-V": 127.3, "PBE0-D3(BJ)": 123.1, "r²SCAN-D4": 109.5, "LC-ωPBE-D3(BJ)": 139.6, "ωB97M-V in C-PCM": 111.8}}, "a_third_path": {"mechanism": "associative: the centre takes a new group, and the bond breaks afterwards", "points": ["the reactants' complex", "held point 1", "intermediate 1", {"point": "saddle 4", "what": "Between the two ends of its descents, Ge2–O6 forms and Ge2–Ge3 breaks.", "unstable_mode_per_cm": "42i", "that_mode_mostly_changes": ["Ge2–Ge3"], "free_energy_at_25_C_kJ_per_mol": {"ωB97M-V": 119.2, "PBE0-D3(BJ)": 123.2, "r²SCAN-D4": 119.1, "LC-ωPBE-D3(BJ)": 141.8, "ωB97M-V in C-PCM": 108.3}, "energy_without_thermal_terms_by_ωB97M-V_kJ_per_mol": 61.7, "centre": "Ge2", "centre's_charge": 1.23, "centre's_neighbours": [{"atoms": "Ge2–Ge3", "group": "GeH₃, which leaves", "length_ang": 3.715, "bond_order": 0.07, "charge": -0.39}, {"atoms": "Ge2–O1", "group": "OH", "length_ang": 1.806, "bond_order": 0.73, "charge": -0.85, "hydrogen_bonds_accepted": 1, "angle_from_the_leaving_atom": 65}, {"atoms": "Ge2–F4", "group": "F", "length_ang": 1.795, "bond_order": 0.6, "charge": -0.6, "hydrogen_bonds_accepted": 0, "angle_from_the_leaving_atom": 163}, {"atoms": "Ge2–H9", "group": "H", "length_ang": 1.528, "bond_order": 0.91, "charge": -0.1, "angle_from_the_leaving_atom": 84}, {"atoms": "Ge2–H10", "group": "H", "length_ang": 1.527, "bond_order": 0.9, "charge": -0.1, "angle_from_the_leaving_atom": 82}]}, "intermediate 3", "held point 2", "intermediate 2", "saddle 3", "the products' complex"], "barrier_at_25_C_kJ_per_mol": {"ωB97M-V": 127.3, "PBE0-D3(BJ)": 123.2, "r²SCAN-D4": 119.1, "LC-ωPBE-D3(BJ)": 141.8, "ωB97M-V in C-PCM": 111.8}}, "net_reaction": {"about": "That bond's reaction with the neutral reagent, between separate molecules in the continuum with no explicit water, each at 1 mol/L but for water, which is pure. Against eight measured equilibria, ωB97M-V's net reactions are 28 kJ/mol (109%) too favourable for the four in which HF replaces a borate's OH, and 6 (47%) off on average for the rest. Against the NBS tables (Wagman et al., J. Phys. Chem. Ref. Data 11, Suppl. 2, 1982), ωB97M-V in SMD hydrates a lone HF 14 kJ/mol (43%) too weakly, and a water 4 kJ/mol (16%) too strongly, which by itself makes the side with HF too high.", "smiles": "F + [OH][GeH2][GeH3] >> [GeH4] + [OH][GeH2][F]", "free_energy_at_25_C_kJ_per_mol": {"ωB97M-V": -50.5, "PBE0-D3(BJ)": -36.7, "r²SCAN-D4": -49.8, "LC-ωPBE-D3(BJ)": -46.8, "CCSD(T)": -41.9, "ωB97M-V in C-PCM": -48.2}, "energy_without_thermal_terms_by_ωB97M-V_kJ_per_mol": -43.4}, "other_saddles_or_held_points": {"about": "These are the structures' own B3LYP-D4 energies, with no thermal terms, above the reactants' complex. None is on the paths above.", "list": [{"between": ["the reactants' complex", "intermediate 2"], "is_a_saddle": true, "energy_kJ_per_mol": 123.5, "changing_bonds_ang": ["Ge–Ge 3.43"]}]}, "starts_in_the_search": 9069, "series": ["Ge–GeH₃, with H or OH on the centre, in which what changes is the number of OH groups on the centre", "MH₂(OH)–M′H₃, in which what changes is the elements M and M′", "GeH₂(OH)–GeH₃ with each etchant"], "structures_ang": {"the separate cluster": ["O 1.021 1.671 0.957", "Ge -0.526 0.808 0.470", "Ge 0.019 -1.160 -0.861", "H 1.632 1.067 1.407", "H -1.287 0.465 1.771", "H -1.271 1.908 -0.305", "H 0.928 -2.103 -0.048", "H -1.270 -1.915 -1.242", "H 0.755 -0.741 -2.148"], "the reactants' complex": ["O 0.432 -0.548 -1.638", "Ge -0.498 -1.794 -0.675", "Ge -0.253 -1.309 1.703", "F -0.707 1.757 -1.520", "O 1.193 2.584 0.112", "O 2.680 0.157 -0.258", "O -2.792 1.321 -0.044", "H -0.032 0.343 -1.617", "H 0.166 -3.124 -1.081", "H -1.963 -1.754 -1.160", "H 1.230 -1.409 2.114", "H -1.064 -2.316 2.545", "H -0.752 0.114 2.024", "H 1.795 1.812 0.083", "H 0.456 2.320 -0.498", "H 1.898 -0.156 -0.785", "H 2.640 -0.362 0.560", "H -1.985 1.487 -0.609", "H -2.446 0.875 0.744"], "held point 1": ["O 0.464 -0.821 -1.368", "Ge 1.694 0.503 -1.001", "Ge 0.955 1.686 0.996", "F 3.925 2.921 -0.287", "O -2.516 -1.149 1.073", "O -0.038 -2.307 0.843", "O -2.093 0.249 -1.259", "H -0.441 -0.427 -1.422", "H 1.760 1.386 -2.265", "H 2.993 -0.303 -0.830", "H 0.676 3.169 0.684", "H 2.010 1.601 2.116", "H -0.352 1.049 1.514", "H -3.209 -1.820 0.982", "H -1.662 -1.651 1.048", "H -0.036 -3.247 0.610", "H 0.209 -1.828 0.007", "H -2.013 1.188 -1.033", "H -2.324 -0.199 -0.407"], "intermediate 1": ["O -1.178 1.953 -0.800", "Ge 0.035 0.573 -1.503", "Ge 1.768 0.783 0.194", "F 1.208 -1.051 -2.240", "O -0.631 -1.552 1.703", "O -1.974 0.841 1.477", "O 0.492 -2.948 -0.518", "H -0.713 2.791 -0.651", "H 0.281 1.237 -2.871", "H -1.091 -0.466 -1.422", "H 2.270 -0.580 0.709", "H 1.279 1.603 1.411", "H 2.991 1.527 -0.395", "H 0.139 -1.329 2.247", "H -1.111 -0.693 1.591", "H -1.709 1.310 0.629", "H -2.928 0.697 1.400", "H 0.783 -2.267 -1.175", "H 0.089 -2.430 0.211"], "saddle 1": ["O 1.360 1.158 0.067", "Ge 1.959 0.434 1.590", "Ge -0.933 -2.020 0.865", "F 3.331 1.530 1.985", "O -1.386 1.578 -0.030", "O 0.870 -0.753 -1.788", "O -1.321 0.758 -2.676", "H 1.309 0.482 -0.664", "H 2.593 -0.936 1.373", "H 0.958 0.673 2.717", "H -2.068 -0.897 1.095", "H -1.986 -3.228 0.871", "H -0.602 -2.146 2.429", "H -1.713 0.760 0.391", "H -0.407 1.515 0.080", "H 0.129 -0.271 -2.225", "H 0.417 -1.283 -1.083", "H -1.418 1.130 -1.765", "H -1.091 1.516 -3.233"], "intermediate 2": ["O 0.818 -0.269 -1.714", "Ge 1.555 1.351 -1.620", "Ge -2.439 0.026 -1.140", "F 1.671 1.678 0.159", "O 1.795 -2.219 0.060", "O -0.417 0.909 1.854", "O 0.362 -1.667 2.416", "H -0.184 -0.227 -1.597", "H 3.003 1.248 -2.080", "H 0.633 2.453 -2.133", "H -3.428 1.033 -1.892", "H -3.532 -1.124 -0.946", "H -2.702 0.677 0.308", "H 1.459 -1.542 -0.566", "H 1.310 -2.043 0.896", "H 0.291 1.232 1.263", "H -1.202 0.837 1.276", "H 0.073 -0.733 2.259", "H 0.935 -1.622 3.196"], "held point 2": ["O -1.489 0.545 -0.605", "Ge -1.415 2.130 0.221", "Ge 1.466 -0.115 -1.919", "F -2.508 3.153 -0.780", "O -1.856 -1.740 0.842", "O 0.861 -2.062 1.146", "O 1.223 0.612 1.866", "H -0.654 0.367 -1.141", "H -2.123 2.018 1.566", "H -0.049 2.796 0.091", "H 2.580 0.692 -1.099", "H 1.981 -1.556 -1.421", "H 2.294 -0.151 -3.286", "H -2.301 -2.382 0.268", "H -1.796 -0.911 0.303", "H 1.232 -2.013 0.246", "H -0.118 -2.039 1.012", "H 1.566 0.998 1.045", "H 1.106 -0.342 1.643"], "intermediate 3": ["O 1.427 0.559 -0.266", "Ge 0.888 0.066 -1.917", "Ge -0.983 2.545 0.980", "F 2.497 0.442 -2.747", "O 1.675 -1.488 1.495", "O -1.226 -0.488 -0.989", "O -0.765 -2.481 0.800", "H 0.798 1.214 0.152", "H 0.020 1.077 -2.654", "H 0.911 -1.441 -2.130", "H -1.624 2.637 2.444", "H -2.237 1.734 0.371", "H -1.541 3.968 0.504", "H 2.423 -2.037 1.213", "H 1.652 -0.732 0.852", "H -1.587 0.279 -0.502", "H -1.120 -1.205 -0.309", "H 0.128 -2.193 1.121", "H -1.337 -2.454 1.582"], "saddle 2": ["O -0.991 1.107 -0.776", "Ge -0.440 1.948 0.764", "Ge 2.514 -0.554 -1.188", "F -1.586 3.434 0.247", "O -0.777 -1.924 1.719", "O 0.721 0.380 1.163", "O -1.888 -1.439 -0.722", "H -1.615 1.694 -1.232", "H -1.278 1.719 2.027", "H 0.799 2.842 0.657", "H 3.942 -1.162 -0.919", "H 1.913 -1.676 -2.118", "H 2.881 0.527 -2.275", "H -0.212 -2.709 1.663", "H -1.223 -1.863 0.837", "H 1.477 -0.002 0.211", "H 0.212 -0.429 1.410", "H -2.856 -1.404 -0.707", "H -1.595 -0.489 -0.762"], "the products' complex": ["O 0.124 1.464 0.545", "Ge 0.502 0.477 2.054", "Ge 1.443 -0.082 -2.581", "F 0.472 2.214 3.014", "O -1.904 -1.927 0.021", "O 0.427 -1.165 1.041", "O -2.251 0.772 -0.702", "H 0.113 2.398 0.806", "H -0.673 0.019 2.931", "H 1.990 0.355 2.419", "H 0.126 -0.853 -2.402", "H 2.126 -0.529 -3.887", "H 2.378 -0.378 -1.394", "H -2.452 -2.206 0.769", "H -1.022 -1.672 0.425", "H 1.157 1.428 -2.645", "H 1.120 -1.201 0.364", "H -1.414 1.073 -0.277", "H -2.262 -0.189 -0.501"], "saddle 3": ["O 0.172 -0.541 0.253", "Ge 0.536 -2.079 1.027", "Ge -0.433 -0.707 -2.777", "F -1.053 -2.684 1.652", "O 1.948 1.478 0.467", "O -1.847 0.966 1.227", "O -0.039 3.090 1.648", "H -0.082 -0.628 -1.003", "H 1.380 -1.906 2.294", "H 0.960 -3.161 0.027", "H 0.507 0.103 -3.746", "H -1.841 -0.207 -3.270", "H -0.384 -2.124 -3.462", "H -1.125 0.365 0.894", "H 2.171 1.734 -0.440", "H -0.754 2.419 1.568", "H -2.171 0.542 2.035", "H 1.326 0.706 0.368", "H 0.729 2.633 1.238"], "saddle 4": ["O 1.826 0.786 -0.008", "Ge 1.226 0.594 -1.701", "Ge -1.016 2.529 0.543", "F 2.570 -0.416 -2.328", "O 1.755 -1.584 1.360", "O -2.582 -0.875 -0.210", "O -0.529 -2.679 0.313", "H 1.144 1.362 0.429", "H 1.303 1.895 -2.499", "H -0.011 -0.294 -1.800", "H -1.266 3.611 1.694", "H -2.299 1.645 0.932", "H -1.782 3.359 -0.589", "H 2.548 -2.083 1.114", "H 1.835 -0.722 0.879", "H -2.369 -0.018 0.202", "H -1.824 -1.463 0.013", "H 0.303 -2.310 0.703", "H -0.834 -3.339 0.954"]}, "run_times": ["search by a learned potential (OrbMol-v2) plus a model of solvation, 2 runs (10 to 19 atoms): 170 to 1,402 s each on 16 vCPUs (AMD EPYC, Intel Xeon).", "convergence of saddles, with the descents to their ends, by B3LYP-D4 in C-PCM water, in PySCF, 10 runs (19 atoms): 110 to 679 s each on 8 vCPUs (AMD EPYC).", "relaxation of the lowest candidates by B3LYP-D4 in C-PCM water, in PySCF, 5 runs (19 atoms): 84 to 271 s each on 8 vCPUs (AMD EPYC).", "vibrations by B3LYP-D4 in C-PCM water, in PySCF, 11 runs (19 atoms): 298 to 434 s each on 16 vCPUs (AMD EPYC, Intel Xeon).", "def2-TZVPD single points in PySCF, in four functionals in SMD water, and in ωB97M-V also in C-PCM and a vacuum, 17 runs (2 to 19 atoms): 11 to 404 s each on 4 vCPUs (AMD EPYC, Intel Xeon).", "search by a learned potential (OrbMol-v2) plus a model of solvation, 4 runs (2 to 9 atoms): 11 to 26 s each on 4 vCPUs (AMD EPYC).", "relaxation of the lowest candidates by B3LYP-D4 in C-PCM water, in PySCF, 5 runs (2 to 10 atoms): 12 to 149 s each on 4 vCPUs (AMD EPYC, Intel Xeon).", "vibrations by B3LYP-D4 in C-PCM water, in PySCF, 5 runs (2 to 10 atoms): 7 to 104 s each on 4 vCPUs (AMD EPYC, Intel Xeon)."]}